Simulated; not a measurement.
{"formula": "La10NiSi5", "space_group": "Fmm2", "property": "magnetic moments under pressure", "method": {"name": "r²SCAN, from cells of slightly less and more volume with the shape and atoms relaxed, at 0 K", "program": "dft", "known_error": "In our tests of r²SCAN on three strongly magnetic metals, the net moment's fall with pressure was within 12% of the measured one in two of them, but three times too small in YFe₂, and in 29 crystals whose d ln m/d ln V was 1 or more, another meta-GGA found no magnetic order in half, and typically differed by a factor of two in the rest."}, "notes": ["The remaining notes are on the crystal's structure and ground state.", "r²SCAN can give a metal moments that are too large, or that the real one lacks, and can choose the wrong order."], "caution": "Some of these results are doubtful; see the notes after them.", "values": {"log_moment_slope_with_log_volume": 3.45, "hydrostatic_bulk_modulus_GPa": 48.0}, "structure": {"cell": {"a": 11.001, "b": 14.44, "c": 11.345}, "sites": [["La", "8c", 0, 0.144, 0], ["La", "8c", 0, 0.1582, 0.34], ["La", "8d", 0.2127, 0, 0.447], ["La", "16e", 0.1745, 0.1447, 0.681], ["Ni", "4a", 0, 0, 0.583], ["Si", "4a", 0, 0, 0.7954], ["Si", "8b", 0.25, 0.25, 0.4279], ["Si", "8d", 0.1125, 0, 0.1785]], "relaxed_in": "r²SCAN", "starting_structure": "a guess, made by putting other elements into another crystal's structure, and relaxing or resizing it with learned potentials"}, "ground_state": {"method": "r²SCAN", "program": "dft", "energy_above_hull_meV_per_atom": 8, "magnetic_order": "antiferromagnetic"}, "notes_on_the_results": {"notes": ["With 2% less and more volume (steps of 0.02 in ln V), and the shape and atoms relaxed, in the same magnetic order, the pressure changes by +0.99 and −0.93 GPa, which is a bulk modulus of 48.0 GPa. Each 1% of volume changes a by 0.14%, b by 0.61% and c by 0.25%.", "The integral of the spin density's size, which is 0.22 μB per atom, changes by −7.08% when squeezed and by +6.71% when stretched, so d ln m/d ln V is 3.45.", "Its elastic constants didn't settle whether the structure is mechanically stable, and these results are for it with its symmetry kept."]}, "run_times": {"this_property": ["r²SCAN relaxation in a fixed cell, 6 runs (32 atoms, 128 k-points, spin-polarised): from 6.3 min (3 steps) to 29 min (5 steps) on 16 vCPUs, summing to 84 min."]}}